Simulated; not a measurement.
{"formula": "SnGeS3", "space_group": "P2_1/c", "property": "relaxed structure and ground state", "method": {"name": "PBE0", "program": "dft", "in_general": "The crystal is relaxed with density functional theory in a plane-wave PAW code, using PBE0, a hybrid functional with a quarter of exact exchange, with spin. DFT starts from a learned potential's guess (PET-MAD or PET-OMat) where that lies near the starting structure, and from the starting structure too where the guess goes far. A few collinear magnetic orders are tried wherever a moment survives, and the relaxation keeps the starting symmetry unless such an order lowers it. All this is at 0 K, for perfectly ordered crystals, without zero-point energy, spin–orbit coupling, a Hubbard U or long-range dispersion forces. Here r²SCAN relaxes each crystal first and searches its magnetic orders. PBE0 then relaxes it again on a coarser k-mesh, and its energy is corrected to the usual mesh by the change that r²SCAN shows between the two. In HSE06, where we tested it, that leaves an error of about 2 meV per atom in an insulator, and up to 20 in a metal. Where both functionals give a crystal no moments and a gap of over 0.15 eV, and r²SCAN shows that the coarser mesh displaces its structure, that is corrected in the same way.", "caveats": ["Here k is in the reciprocal axes of the conventional cell. PBE0 is meant for wide gaps. In our tests, those that it put under 5 eV were 0.5 eV too wide on average, though ZnO's and AgCl's were a little too narrow."]}, "values": {"volume_Å3_per_atom": 28.23, "density_g_per_cm3": 3.38, "formation_energy_eV_per_atom": -0.43, "band_gap_eV": 3.24, "least_direct_gap_eV": 3.24, "magnetic_order": "none"}, "structure": {"cell": {"a": 7.904, "b": 10.835, "c": 6.847, "beta": 105.68}, "sites": [["Sn", "4e", 0.1261, 0.059, 0.2812], ["Ge", "4e", 0.2876, 0.7231, 0.4808], ["S", "4e", 0.0506, 0.662, 0.8999], ["S", "4e", 0.1989, 0.5289, 0.4276], ["S", "4e", 0.5285, 0.2354, 0.7078]], "relaxed_in": "PBE0", "starting_structure": "a measured one from the Crystallography Open Database", "before_relaxation": {"space_group": "P2_1/c", "cell": {"a": 7.27, "b": 10.197, "c": 6.846, "beta": 105.34}, "sites": [["Sn", "4e", 0.1247, 0.0815, 0.2738], ["Ge", "4e", 0.3189, 0.7084, 0.4967], ["S", "4e", 0.0519, 0.6783, 0.9191], ["S", "4e", 0.2241, 0.5054, 0.4132], ["S", "4e", 0.4874, 0.2158, 0.6856]]}}, "measured": ["Measured at an unlisted temperature: a = 7.270 Å, b = 10.197 Å, c = 6.846 Å and β = 105.34° (Sejkora et al., European Journal of Mineralogy, 2001; COD 9005509). The relaxed volume is 15.3% larger. In the measured cell, the relaxed fractional coordinates put the farthest atom 0.36 Å from its measured place."], "notes_on_the_results": {"notes": ["Relaxed SnGeS₃: space group P2_1/c, 20 atoms in the primitive cell, 28.23 Å³ per atom, 3.38 g/cm³", "Neighbours: Sn has 4 S at 2.60 to 3.10 Å [SnS₄, all to one side, with angles of 78 to 165°; 1 more S at 3.42 Å]. Ge has 4 S (1 at 2.19, 1 at 2.22 and 2 at 2.24 Å) [GeS₄ tetrahedron, angles 100 to 120°]. S1 has 1 Ge at 2.19 Å and 2 Sn at 2.65 and 3.10 Å. S2 has 1 Ge at 2.22 Å and 2 Sn at 2.60 and 2.80 Å. S3 has 2 Ge at 2.24 Å (102° apart). The shortest Ge–Ge distance is 3.47 Å and Sn–Ge 3.73 Å.", "The strongest bonds, judged by their lengths, form layers, and the shortest contact between those is Sn–S at 4.02 Å.", "DFT ends in this structure both from the starting structure and from a learned potential's guess. Those two relaxations were in r²SCAN, from whose result PBE0 went on.", "Formation energy: −0.430 eV per atom, from grey Sn (space group Fd-3m), Ge (space group Fd-3m) and orthorhombic S₈ (space group Fddd).", "Magnetism: no moments.", "r²SCAN had relaxed the crystal to 26.71 Å³ per atom.", "Band gap (PBE0): 3.24 eV, direct, at the zone-boundary point k = (0.5, 0, 0). On this structure r²SCAN's gap is 2.10 eV, and direct. Here k is in the reciprocal axes of the conventional cell. PBE0 is meant for wide gaps. In our tests, those that it put under 5 eV were 0.5 eV too wide on average, though ZnO's and AgCl's were a little too narrow."]}, "run_times": {"this_calculation": ["r²SCAN single point, 3 runs (20 atoms): from 7 s (12 k-points) to 16 s (20 k-points, spin-polarised) on 4 vCPUs (AMD EPYC), summing to 39 s.", "r²SCAN single point (20 atoms, 90 k-points): 7 s on 16 vCPUs (AMD EPYC).", "r²SCAN relaxation, 4 runs (20 atoms): from 6 s (12 k-points, 6 steps) to 16 s (12 k-points, 10 steps) on 16 vCPUs, summing to 44 s.", "PBE0 relaxation (20 atoms, 12 k-points, 10 steps): 1.9 min on 16 vCPUs (AMD EPYC).", "r²SCAN single point with band energies, 2 runs (20 atoms, 20 k-points): 5 s (bands at 23 k-points) and 13 s (bands at 75 k-points) on 16 vCPUs (AMD EPYC).", "PBE0 single point with band energies (20 atoms, 20 k-points, bands at 1 k-point): 22 s on 32 vCPUs (AMD EPYC).", "Together these used 64 vCPU-minutes."]}}